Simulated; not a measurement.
{"formula": "AuTi3N2", "space_group": "P6_3/mmc", "property": "optical response and colour of a metal", "method": {"name": "r²SCAN", "program": "our DFT code", "known_error": "In our tests on 21 metals, its reflectance near 633 nm missed the measured one by 4 percentage points in the median, but by 19 to 28 in copper, TiN and AuAl₂, and in an earlier test by 38 in VN."}, "notes": ["The spectrum is that of independent particles, without local fields or spin–orbit coupling. The free electrons' damping isn't calculated, but taken as 0.1 eV. The transitions between bands are smeared by 0.1 eV, and their lifetimes, which would smooth peaks and dips, are left out.", "A reflectance is a flat surface's at normal incidence, and the colour is that of its mirror reflection in daylight. They and ε are means over polarisations. The film is free-standing and has that mean ε, and the sunlight is AM1.5G. The sphere is far smaller than the wavelength, and a value for a range is a mean over photon energy. The dip is the lowest clear local minimum from 390 to 750 nm, and its place is only rough.", "The lowest plasmon is taken as the first energy at which ε₁ rises through zero with an ε₂ under 2, or under 5 if that zero is sharp. The strongest peak of energy loss can lie far higher."], "values": {"unscreened_plasma_energy_of_free_electrons_eV": 4.05, "least_unscreened_plasma_energy_over_polarisations_eV": 3.83, "polarisation_of_plasmon_and_onset": "none, as they are those of the mean ε", "lowest_plasmon_eV": 3.83, "interband_onset_eV": null, "width_of_clear_window_above_plasmon_eV": 0.0, "reflectance_percent": {"450 nm": 60, "550 nm": 56, "633 nm": 57, "650 nm": 57}, "permittivity_at_633_nm": {"ε1": -3.6, "ε2": 20}, "dip_in_reflectance": {"wavelength_nm": 560, "reflectance_percent": 56}, "interband_ε2": {"0.5 eV": 54, "0.75 eV": 56, "1 eV": 48, "1.25 eV": 38, "1.5 eV": 31, "2 eV": 20, "3 eV": 8.4, "5 eV": 8.5}, "plasmonic_quality_−ε1/ε2_at_633_nm": 0.18, "colour_CIELAB": {"L*": 80, "a*": 1, "b*": -2, "C*": 3}, "sunlight_absorbed_by_an_opaque_piece_percent": 38, "daylight_through_a_10_nm_film_percent": 23, "width_of_hyperbolic_range_eV": 0.0, "absorption_of_a_small_sphere_in_water_um2_per_um3": {"400 to 700 nm": 18, "700 to 1350 nm": 4.4}, "mean_interband_ε2_from_800_to_2500_nm": 45}, "structure": {"cell": {"a": 3.04, "c": 18.123}, "sites": [["Au", "2b", 0, 0, 0.25], ["Ti", "2a", 0, 0, 0], ["Ti", "4f", "1/3", "2/3", 0.1271], ["N", "4f", "1/3", "2/3", 0.5689]], "relaxed_in": "r²SCAN", "starting_structure": "a calculated one from the Open Quantum Materials Database"}, "ground_state": {"method": "r²SCAN", "program": "our DFT code", "energy_above_hull_meV_per_atom": 45, "magnetic_order": "none"}, "repeats": [{"of": "a metal's optical spectrum", "report": ["Where the record gives no value, any figure that this repeat has for it isn't a value either.", "Optical spectrum by independent particles, in VASP with r²SCAN, on the structure that r²SCAN relaxed in our DFT code, without local fields or spin–orbit coupling. It takes from our DFT code what the highest bands add to ε₁. The free electrons' damping isn't calculated, but taken as 0.1 eV. VASP smears the transitions by 0.22 eV, against 0.1 in our DFT code, so more of the lowest ones' absorption can show at 0.5 eV.", "The free electrons' plasma energy is 3.66 eV (3.8 across c and 3.4 along c). The plasmon is given for light polarised across c, where the crystal conducts best. That polarisation's ε₁ first rises through zero at 3.83 eV, but with an ε₂ of 5.4 that is too damped to count as a plasmon. The lowest zero that is sharp, or has little loss, is the plasmon at 12.86 eV.", "The transitions between bands give a mean ε₂ of 67 at 0.5 eV, 48 at 1 eV, 19 at 2 eV, 9.2 at 3 eV and 8.4 at 5 eV. Up to 8 eV, it has a peak of 8.4 at 5.0 eV. For light polarised across c, their ε₂ is already over 1 at 0.3 eV, the lowest energy that is looked at, so no onset is given. A clear window, in which it stays under 1 just above the plasmon, is looked for only where the plasmon lies under 5 eV.", "At 633 nm (1.96 eV) the mean ε is −4.7 + 20i, so that −ε₁/ε₂ is 0.24, and a flat surface reflects 58%, as a mean over polarisations. By axis it reflects 60% across c and 56% along c, a contrast of 3 points by the unrounded values.", "It reflects 59% at 450 nm, 57% at 550 nm and 59% at 650 nm. In daylight that is a lightness L* of 80, with a* = 1 (red is positive and green negative) and b* = −1 (yellow is positive and blue negative), for a chroma of 1.", "An opaque piece absorbs 38% of sunlight (AM1.5G), and a free film 10 nm thick, with its ε averaged over directions, would pass 24% of daylight.", "A sphere of it in water, far smaller than the wavelength, has a cross-section for absorption, in μm² for each μm³, of 18 from 400 to 700 nm and 4.3 from 700 to 1350 nm, as means over photon energy. Between 0.5 and 5 eV its most prominent peak is at 3.69 eV, where it is 60 and ε is −0.61 + 4.1i for the polarisation that absorbs most. The sphere's plasmon needs ε₁ near −3.5 and a small ε₂.", "From 800 to 2500 nm the transitions between bands give a mean ε₂ of 48. Within that range their ε₂ is 67 at 0.5 eV, 58 at 0.75 eV, 48 at 1 eV, 40 at 1.25 eV and 31 at 1.5 eV.", "From 5.12 eV to 6.20 eV, ε₁ is negative for one polarisation and positive for another, and that is the widest of several such stretches. But to count as hyperbolic it has to be larger in size than ε₂ in both, and no such range is 0.05 eV wide. Within that stretch it comes nearest at 5.34 eV, where ε is −0.38 + 7.7i across c and 4.4 + 8.1i along c.", "These values are from the mean of the spectra on several k-meshes, whose plasma energies are 3.7, 3.7 and 3.7 eV."]}], "notes_on_the_results": {"notes": ["The free electrons' plasma energy is 4.05 eV (4.2 across c and 3.8 along c). With the transitions between bands, the lowest plasmon lies at 3.83 eV, where the mean ε₁ rises through zero and ε₂, with the free electrons' part, is 4.5. With such a loss a zero counts only if its width is under a fifth of its energy, and this one's width is 0.75 eV. By axis, the lowest plasmons are: 3.83 eV across c and none under 8 eV (a zero at 0.50 eV is too damped) along c.", "Up to 8 eV, the mean ε₂ of the transitions between bands has a local peak of 9.1 at 5.1 eV. It is already over 1 at 0.3 eV, the lowest energy that is looked at, so no onset is given. It is over 1 at the plasmon, so no clear window, in which it would stay under 1, opens there.", "At 633 nm, depending on the polarisation, it reflects 58% across c and 55% along c, a contrast of 3 points.", "Between 0.5 and 5 eV, a small sphere of it in water absorbs with its most prominent peak at 3.72 eV, where its cross-section for each volume is 65 μm² per μm³ and ε is −1.8 + 5.5i for the polarisation that absorbs most. The sphere's plasmon needs ε₁ near −3.5 and a small ε₂.", "From 5.12 eV to 5.80 eV, ε₁ is negative for one polarisation and positive for another, and that is the widest of several such stretches. But to count as hyperbolic it has to be larger in size than ε₂ in both, and no such range is 0.05 eV wide. Within that stretch it comes nearest at 5.24 eV, where ε is −0.76 + 8.1i across c and 3.9 + 7.6i along c."]}, "run_times": {"this_property": ["Our DFT code, r²SCAN single point with independent-particle optics (12 atoms, 588 k-points, 145 bands, k·p interpolation between the k-points): 1.8 min on 4 vCPUs (AMD EPYC)."]}}